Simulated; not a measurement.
{"formula": "RbTiO(PO4)", "space_group": "Pna2_1", "property": "relaxed structure and ground state", "method": {"name": "revPBE", "program": "dft", "in_general": "The crystal is relaxed with density functional theory in a plane-wave PAW code, using revPBE, a GGA functional, with spin. DFT starts from a learned potential's guess (PET-MAD or PET-OMat) where that lies near the starting structure, and from the starting structure too where the guess goes far. A few collinear magnetic orders are tried wherever a moment survives, and the relaxation keeps the starting symmetry unless such an order lowers it. All this is at 0 K, for perfectly ordered crystals, without zero-point energy, spin–orbit coupling, a Hubbard U or long-range dispersion forces."}, "values": {"volume_Å3_per_atom": 14.87, "density_g_per_cm3": 3.41, "formation_energy_eV_per_atom": -2.454, "band_gap_eV": 3.03, "least_direct_gap_eV": 3.06, "magnetic_order": "none"}, "structure": {"cell": {"a": 13.276, "b": 6.665, "c": 10.752}, "sites": [["Rb", "4a", 0.1061, 0.195, 0], ["Rb", "4a", 0.1155, 0.7837, 0.2502], ["Ti", "4a", 0.1295, 0.4979, 0.5759], ["Ti", "4a", 0.2473, 0.7652, 0.8241], ["P", "4a", -0.0003, 0.3365, 0.3174], ["P", "4a", 0.1797, 0.0028, 0.5655], ["O", "4a", 0.0148, 0.4805, 0.4281], ["O", "4a", 0.0166, 0.5373, 0.695], ["O", "4a", 0.0958, 0.7987, 0.8399], ["O", "4a", 0.0957, 0.2055, 0.2944], ["O", "4a", 0.1148, 0.1918, 0.5953], ["O", "4a", 0.1147, 0.8151, 0.5351], ["O", "4a", 0.2208, 0.4547, 0.435], ["O", "4a", 0.2228, 0.5496, 0.6865], ["O", "4a", 0.2496, 0.458, 0.1786], ["O", "4a", 0.2509, 0.5457, 0.9497]], "relaxed_in": "revPBE", "starting_structure": "a measured one from the Crystallography Open Database", "before_relaxation": {"space_group": "Pna2_1", "cell": {"a": 12.963, "b": 6.503, "c": 10.561}, "sites": [["Rb", "4a", 0.1055, 0.1921, 0], ["Rb", "4a", 0.115, 0.7835, 0.2488], ["Ti", "4a", 0.1271, 0.4997, 0.5745], ["Ti", "4a", 0.2483, 0.768, 0.8231], ["P", "4a", 0.0003, 0.3331, 0.3169], ["P", "4a", 0.1799, 0.0019, 0.5623], ["O", "4a", 0.0145, 0.4791, 0.4286], ["O", "4a", 0.0136, 0.5389, 0.6943], ["O", "4a", 0.0945, 0.8062, 0.8376], ["O", "4a", 0.0981, 0.2018, 0.2952], ["O", "4a", 0.1129, 0.1904, 0.5901], ["O", "4a", 0.1138, 0.8115, 0.5322], ["O", "4a", 0.222, 0.4607, 0.4315], ["O", "4a", 0.2226, 0.5451, 0.6845], ["O", "4a", 0.2479, 0.4579, 0.1743], ["O", "4a", 0.249, 0.5437, 0.9474]]}}, "measured": ["Measured at 293 K: a = 12.963 Å, b = 6.503 Å and c = 10.561 Å (Norberg et al., Acta Crystallographica B, 2003; COD 2103975). The relaxed volume is 6.9% larger. In the measured cell, the relaxed fractional coordinates put every atom within 0.06 Å of its measured place."], "notes_on_the_results": {"notes": ["Relaxed RbTiO(PO₄): space group Pna2_1, 64 atoms in the primitive cell, 14.87 Å³ per atom, 3.41 g/cm³", "Neighbours: Rb1 and Rb2 have 9 O at 2.80 to 3.49 Å [more O from 3.81 Å]. Ti1 has 6 O (1 at 1.75 and 5 at 1.96 to 2.21 Å) [TiO₆ octahedron, uneven bonds, angles 81 to 101°]. Ti2 has 6 O at 1.79 to 2.15 Å [TiO₆ octahedron, uneven bonds, angles 84 to 96°]. P1 and P2 have 4 O at 1.54 to 1.58 Å. O1, O4, O6, O9 and O10 have 1 P at 1.54 to 1.58 Å, 1 Ti at 1.99 to 2.21 Å (P–O–Ti 132 to 135°) and 2 Rb at 2.80 to 3.29 Å. O2 has 1 P at 1.58 Å, 1 Ti at 1.99 Å (P–O–Ti 135°) and 2 Rb at 2.83 and 3.20 Å. O3 and O5 have 1 P at 1.56 to 1.57 Å, 1 Ti at 2.03 to 2.06 Å (P–O–Ti 136 to 137°) and 1 Rb at 3.16 to 3.49 Å. O7 has 2 Ti at 1.79 and 1.96 Å (140° apart) and 2 Rb at 2.89 and 3.27 Å. O8 has 2 Ti at 1.75 and 2.09 Å (137° apart) and 2 Rb at 2.87 and 3.18 Å. The shortest Rb–P distance is 3.43 Å, Ti–Ti 3.52 Å, Rb–Ti 3.78 Å and Rb–Rb 3.84 Å.", "Formation energy: −2.454 eV per atom, from bcc Rb (space group Im-3m), hcp Ti (space group P6_3/mmc), black P (space group Cmce; measured enthalpies start from red P or else from white P, which lies higher) and O₂ molecules.", "Magnetism: no moments survive from a start with parallel spins.", "Band gap (revPBE): 3.03 eV, indirect, from Γ to a point near k = (0.5, 0.5, 0.13). The least direct gap is 3.06 eV, at Γ. Here k is in the reciprocal axes of the conventional cell."]}, "run_times": {"this_calculation": ["The learned potential PET-MAD, first guess at the structure, which DFT may not use (64 atoms): 24 s on 4 vCPUs (Intel Xeon).", "revPBE single point, 2 runs (64 atoms): 27 s (54 k-points) and 29 s (12 k-points, spin-polarised) on 16 vCPUs.", "revPBE relaxation (64 atoms, 12 k-points, 10 steps): 32 s on 16 vCPUs (AMD EPYC).", "revPBE single point with band energies, 3 runs (64 atoms, 12 k-points): from 33 s (bands at 17 k-points) to 80 s (bands at 40 k-points) on 16 vCPUs (AMD EPYC), summing to 2.7 min.", "Together these used 68 vCPU-minutes."]}}